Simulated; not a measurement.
{"step": "RuCl4* + SiH3* → RuCl3* + SiH3Cl*", "face": "CsCl-type RuSi(110)", "about": "Part of a network of reactions for the thermal atomic layer deposition of RuSi on itself. The slab was cut from the crystal at rev-vdW-DF2's lattice (a = 2.931 Å), and is 6.3 Å thick, with its lowest 50% of atoms held and Ru and Si outermost. In rev-vdW-DF2 it had the lowest surface energy of 8 endings of 5 low-index faces that aren't polar, each in its smallest cell, at chemical potentials midway between those of the film's equilibria with its two neighbouring solids. In rev-vdW-DF2's tests of this slab with Cl, CO and an adatom, a finer k-mesh than the energies' moved an energy of adsorption by up to 0.03 eV (1.5%), a wider cell (where the site was the same) by 0.02 eV (1.1%), and more held layers by 0.04 eV (2.2%), where the percentages are of those energies' mean size. The film is taken to be this form of the crystal, though it may grow in another, or be amorphous.", "method": "Plane-wave PAW DFT in our DFT code. rev-vdW-DF2 made the structures and vibrations, from starts that learned potentials proposed, and r²SCAN+rVV10, optB88-vdW and RPBE are single points on those structures. optB88-vdW is close kin to rev-vdW-DF2, so their agreement shows little, and RPBE has no dispersion, so it binds large fragments too weakly. A star marks what is adsorbed. Each fragment is alone in its cell on a clean face, where a film that grows is crowded and rough. Energies are electronic, with no zero-point energy unless they say so. The slab is Ru32Si32, with its lowest 32 atoms held, in a cell of 0.97 nm² by 22.5 Å, with a dipole correction. Its k-mesh is 2×2 shifted for structures and 3×3 for energies, which are extrapolated from a Gaussian smearing of 0.2 eV. Each energy had a search for lower electronic states. rev-vdW-DF2's also tested for a magnet, and the other methods have spin only where it found one. Wavenumbers are with the slab held still, so by the reduced mass the stretch of a bond to one of its atoms is too low, by up to about half where that atom is much the lighter. Reactants and products are each at their lowest found, and apart, from runs that aren't among those timed here. For a metal complex that any cycle doses, a whole silane, H2, O2, O3 and N2O, that is only among the forms in which it lands from the gas. Atoms count as bonded within 1.22 times the sum of their covalent radii plus 0.1 Å, and hollows of different stacking aren't told apart.", "search": "The learned potential PET-MAD began 18 scans and 40 guesses with the bonds half made, and refined the lowest, which it also tried at 24 other places. Another learned potential climbed from 32 copies of the lowest tops. DFT tried 4 of the lowest paths, and a lower one may exist. Moves between sites and conformers are taken to be faster than the step. One calculator jumped between all these structures, which is the likely cause of any warning on its trajectory's energy.", "known_errors": ["Against 15 barriers of small molecules on Ru, Rh, Ir and NiAl, derived from measurements (three are those of functionals that match molecular beams, one of them RPBE), the mean absolute error was 0.41 eV (46% of the mean size) in rev-vdW-DF2, 0.50 (55%) in r²SCAN+rVV10, 0.35 (39%) in optB88-vdW and 0.16 (18%) in RPBE. On average rev-vdW-DF2 put the 7 from the gas 0.56 eV (77%) too low, the 5 splittings on the surface 0.29 eV (31%) too low and the 3 recombinations 0.28 eV (22%) too high. In rev-vdW-DF2, 29 differences between them of over 0.2 eV (0.87 on average) were 58% off, and 86% had the right sign. So rev-vdW-DF2 missed our pass mark (0.2 eV and 25%, with differences under 50% off and 85% right in sign). RPBE met it. Trends between faces are barely tested. No measured case had a halogen, a precursor or a large ligand, or was on Mo or a silicide.", "In all 26 whole reactions that were checked against tabulated enthalpies (of metal halides, carbonyls and RuO₄), all four methods put the way from the gaseous precursor to the film too far uphill, by a mean 1.6 to 1.9 eV a molecule (47% to 57% of the mean size). Their spread doesn't show this error, and how it's shared among the steps is unknown.", "A random 162 steps were searched again on PET-MAD alone, about three times as hard and from another seed. In rev-vdW-DF2 its top was over 0.1 eV lower (about 14% of a typical barrier) in 24, and that much higher in 11. Only 10 of the lower ones were converged saddles that lead to the products, and those were at most 0.5 eV lower.", "As a test of the program alone, VASP made r²SCAN+rVV10 single points on the same structures for 1099 steps of smaller fragments without spin. Its barriers differed from our DFT code's by a mean 0.004 eV (0.6% of their mean size), and by at most 0.03."], "outcome": "The top is a saddle that was converged on DFT's forces, with a negative curvature along its mode. DFT relaxations from its two sides gave the structures before and after it. Those could stop at 0.05 eV/Å, so either may be a shelf and no true minimum. It's the highest point of a path of several stages, not all of which DFT followed.", "top_above_the_reactants_eV": {"rev-vdW-DF2": 0.59, "r²SCAN+rVV10": 0.5, "optB88-vdW": 0.61, "RPBE": 0.4, "range": "0.21 eV, 40% of their mean size (0.11 eV without RPBE)"}, "reaction_energy_eV": {"rev-vdW-DF2": -0.32, "r²SCAN+rVV10": -0.36, "optB88-vdW": -0.28, "RPBE": -0.77, "range": "0.49 eV, 113% of their mean size (0.08 eV without RPBE)", "signs": "agree"}, "rates": {"about": "By transition-state theory, at kT/h over the highest in free energy of the top and the two sides, with no tunnelling, diffusion or count of equivalent paths. Where two fragments meet, a constant is per site, and is to be multiplied by both coverages. The adsorbate's atoms vibrate harmonically on a rigid slab, with imaginary modes and those under 50 cm⁻¹ raised to that, which understates the entropy of what is loosely bound.", "°C": [200, 300, 400], "forward": {"rev-vdW-DF2_zero_point_change_to_the_top_eV": -0.02, "rev-vdW-DF2_prefactor_over_the_top_at_300_°C_per_s": "7.0e+12", "log10_rate_constant_per_s": {"rev-vdW-DF2": [6.7, 7.8, 8.6], "r²SCAN+rVV10": [7.7, 8.6, 9.3], "optB88-vdW": [6.6, 7.7, 8.4], "RPBE": [8.8, 9.5, 10.0], "range": [2.2, 1.8, 1.6], "range_without_RPBE": [1.1, 0.9, 0.9]}}, "backward": {"rev-vdW-DF2_zero_point_change_to_the_top_eV": -0.01, "rev-vdW-DF2_prefactor_over_the_top_at_300_°C_per_s": "4.8e+12", "log10_rate_constant_per_s": {"rev-vdW-DF2": [3.1, 4.8, 6.0], "r²SCAN+rVV10": [3.6, 5.2, 6.3], "optB88-vdW": [3.3, 5.0, 6.1], "RPBE": [0.4, 2.6, 4.1], "range": [3.2, 2.6, 2.2], "range_without_RPBE": [0.5, 0.4, 0.3]}}}, "in_rev-vdW-DF2": {"apart": {"RuCl4*": "Ru to 2 Ru and 1 Si; Cl to 1 Ru (×4)", "SiH3*": "Si to 2 Ru; H to 1 Ru", "RuCl3*": "Ru to 2 Ru and 2 Si; Cl to 1 Ru (×2)", "SiH3Cl*": "Si to 2 Ru; H to 1 Ru (×2)"}, "along_the_path": {"before": {"eV_against_the_top_on_the_structures_mesh": -0.4, "parting_Ru1–Cl2_Å": 2.52, "forming_Cl2–Si6_Å": 2.2, "bonded": "Ru to 2 Ru and 1 Si; Cl to 1 Ru (×3); Si to 2 Ru; H to 1 Ru (×2)"}, "top": {"eV_against_the_top_on_the_structures_mesh": 0.0, "parting_Ru1–Cl2_Å": 3.33, "forming_Cl2–Si6_Å": 2.11, "bonded": "Ru to 2 Ru and 1 Si; Cl to 1 Ru (×2); Si to 2 Ru; H to 1 Ru (×2)"}, "after": {"eV_against_the_top_on_the_structures_mesh": -0.28, "parting_Ru1–Cl2_Å": 3.79, "forming_Cl2–Si6_Å": 2.09, "bonded": "Ru to 2 Ru and 1 Si; Cl to 1 Ru (×2); Si to 2 Ru; H to 1 Ru (×2)"}}, "at_the_top": {"bonds_to_the_slab_Å": {"Ru1–Si(s)": [2.35], "Ru1–Ru(s)": [2.78, 2.86], "Cl3–Ru(s)": [2.47], "Cl4–Ru(s)": [2.54], "Si6–Ru(s)": [2.42, 2.46], "H7–Ru(s)": [1.68], "H9–Ru(s)": [1.7]}, "own_bonds_Å": {"Ru1–Cl3": 2.3, "Ru1–Cl4": 2.42, "Ru1–Cl5": 2.28, "Cl2–Si6": 2.11, "Si6–H7": 1.84, "Si6–H8": 1.49, "Si6–H9": 1.74}, "bader_charge_e": -0.83, "bader_charges_e": {"Ru1": 0.42, "Cl2": -0.73, "Cl3": -0.42, "Cl4": -0.45, "Cl5": -0.43, "Si6": 2.04, "H7": -0.27, "H8": -0.62, "H9": -0.38}, "work_function_eV": {"clean": 5.14, "with_it": 5.53}, "d_band_centre_of_the_bonded_atoms_when_clean_eV": -1.33, "moment_of_the_cell_μB": 1.04, "largest_move_of_a_slab_atom_Å": 0.23, "wavenumbers_cm-1": "69i 56 57 61 70 89 126 133 150 170 201 212 218 245 291 314 334 376 428 469 651 763 785 1048 1688 1746 2176", "structure_Å": "Ru1 0.00 0.00 2.06; Cl2 0.58 3.07 3.20; Cl3 2.28 0.05 2.34; Cl4 -2.41 0.18 2.24; Cl5 -0.22 -1.99 3.13; Si6 -0.71 4.21 1.98; H7 0.42 5.64 1.71; H8 -1.59 4.91 2.94; H9 -1.75 2.86 1.65; Si(s) -0.71 0.74 -0.06; Ru(s) 0.23 -1.73 -0.11; Ru(s) 1.87 0.64 -0.02; Ru(s) -3.26 0.66 -0.10; Ru(s) -1.60 3.10 -0.03; Ru(s) 0.22 5.37 0.07"}}, "run_times": ["a search for a fragment's poses with the learned potential PET-MAD (69 atoms): 687 s on 16 vCPUs (AMD EPYC).", "a search for a step's saddles with the learned potential PET-MAD (73 atoms): 1,490 s on 16 vCPUs (AMD EPYC).", "rev-vdW-DF2 search for a saddle and its ends in our DFT code, with the learned potential PET-MAD choosing the steps, 2 runs (73 atoms): 533 to 1,277 s each on 16 vCPUs (AMD EPYC).", "rev-vdW-DF2 relaxation of a slab in our DFT code (64 atoms): 22 s on 16 vCPUs (AMD EPYC).", "rev-vdW-DF2 single point on a slab in our DFT code, with a search for lower electronic states, 3 runs (64 to 73 atoms): 13 to 376 s each on 16 vCPUs (AMD EPYC).", "r²SCAN+rVV10 single point on a slab in our DFT code, with a search for lower electronic states, 2 runs (64 to 73 atoms): 57 to 374 s each on 16 vCPUs (AMD EPYC).", "optB88-vdW single point on a slab in our DFT code, with a search for lower electronic states, 2 runs (64 to 73 atoms): 25 to 321 s each on 16 vCPUs (AMD EPYC).", "RPBE single point on a slab in our DFT code, with a search for lower electronic states, 2 runs (64 to 73 atoms): 15 to 179 s each on 16 vCPUs (AMD EPYC).", "searches for saddles and their ends with a learned potential, and not DFT (73 atoms): 7 s on one shared H100.", "rev-vdW-DF2 force constants of an adsorbate by finite differences in our DFT code, 2 runs (73 atoms): 411 to 559 s each on 16 vCPUs (AMD EPYC)."]}